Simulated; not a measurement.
{"material": "amorphous SiO₂/largely crystalline HfO₂ with an oxide layer of 75% B and 25% Ba", "family": "dipole layers between amorphous silica and largely crystalline hafnia", "design": {"dopant": "B", "codopant": "Ba", "share": 25}, "added_cations_1e14_per_cm2": {"B": 5.44, "Ba": 1.81}, "method": "Learned potentials made this structure. NEP89 quenched the two films, and PET-MAD relaxed them, and then, with every mass set to 25 u, melted the middle of the stack at 5000 K, held it at 3200 K for 4.5 ps, cooled it to 1400 K in 9 ps and then to 100 K, and relaxed it. r²SCAN at 500 eV (PAW, Γ point, dipole correction) then relaxed it for up to 12 steps, towards 0.12 eV/Å. Atoms tagged 0 stayed where the potentials put them, and those tagged 2 moved as one body. The undoped stacks' and crystalline oxides' values were calculated beforehand in the DFT code, with the same PAW files. A threshold shift is the vacuum step of a blank, which is the same stack with a layer of HfO₂, less this stack's.", "check_against_measurements": "This method missed its check: for six elements, differences between mean shifts were 0.32 V off, where 0.25 was allowed and predicting no change gives 0.44. That supports a large change's direction, and not its size. The other quantities are unchecked. No measured shift was compared for B. No measured shift was compared for Ba.", "limits": "There is no silicon channel, gate metal or fixed charge, and the layer was put at the interface by hand. The potentials have no explicit long-range electrostatics. PET-MAD's energies favour large dipoles more than r²SCAN's do, so it probably exaggerates differences between layers. The slab's free faces can set its gap. The melt's height is fixed by an assumed volume for each oxide, which the added thickness mostly repeats.", "note": "This is one small glass. Its step scatters from glass to glass by 0.6 to 1.2 V, depending on the layer, so only the mean of many is a prediction. A state's shares are as the DFT code divides it among the atoms, and another division would give other shares.", "zero_of_the_shifts": "The blank only adds HfO₂ to HfO₂, which should shift nothing, yet its vacuum step lies 0.26 ± 0.05 V from that of the stack with no layer, for an unknown cause. So the zero of these shifts is unsure by about that much, and those from the blank were mostly more negative than the measured ones.", "threshold_shift_of_all_cells_V": {"mean": -0.662, "standard_error": 0.083, "cells": 128, "mean_from_the_stack_with_no_layer": -0.397}, "r2SCAN": {"vacuum_step_hafnia_less_silica_eV": -0.845, "slab_gap_eV": 4.031, "highest_filled_state_shares": {"Si": 0.01, "O": 0.95, "Hf": 0.02, "B": 0.02, "Ba": 0.0}, "lowest_empty_state_shares": {"Si": 0.0, "O": 0.4, "Hf": 0.6, "B": 0.0, "Ba": 0.0}, "threshold_shift_V": -1.247, "largest_force_left_eV_per_angstrom": 0.082, "dopants": {"B": {"effective_coordination_number": 3.1, "oxygen_bond_angstrom": 1.39, "share_of_its_oxygens_on_Si": 0.39, "share_of_its_oxygens_on_Hf": 0.5}, "Ba": {"effective_coordination_number": 6.89, "oxygen_bond_angstrom": 2.776, "share_of_its_oxygens_on_Si": 0.36, "share_of_its_oxygens_on_Hf": 0.64}}, "Si_O_Si_bridges": 44, "oxygens_on_one_Si": 8, "O_O_bonds": 0}, "structure_from_the_learned_potentials": {"cell_angstrom": [10.5, 10.5, 29.0], "elements": "Si O Si Si Si O O O O Si O O Si O O O O O Si O O Si O O Si Si O Si O Si O O O O Si O O Si O Si O O O Si Si O Si Si Si O Si O O O Si O O O O O O O O Si O O O O O Si O O O Hf Hf Hf Hf Hf Hf O Hf O Hf O O O O O Hf Hf O O O O Hf O O O Hf O O O O O Hf O O O O Hf Hf Hf Hf O O O O O O O O Hf O Hf O O O Hf O O O O Hf O O O O Hf O Hf O O Hf O B Ba O O O O O B B Ba O O B O B B O O O", "tags": "1111011000111011111000110010011000100100011110010011110001100100001101111212212111112121222112222111121212112122121122111121122111221122222212221111111111111111111", "positions_angstrom": [[8.989, 8.492, 12.035], [8.414, 9.983, 12.069], [4.775, 8.014, 10.109], [2.039, 7.236, 9.692], [8.864, 7.868, 6.469], [10.059, 1.808, 11.839], [1.412, 5.878, 10.264], [5.533, 2.681, 6.807], [7.373, 4.471, 6.167], [2.384, 2.802, 9.022], [2.366, 8.964, 13.619], [9.207, 3.833, 10.388], [4.667, 4.518, 11.742], [10.433, 10.126, 8.698], [3.986, 9.343, 9.705], [8.671, 1.036, 9.932], [8.838, 8.045, 10.479], [3.231, 1.61, 9.771], [7.79, 7.418, 9.449], [9.747, 3.645, 5.518], [7.304, 3.575, 8.611], [9.928, 2.061, 5.898], [5.224, 5.553, 12.838], [0.031, 8.505, 12.475], [4.35, 5.27, 8.927], [6.373, 3.944, 7.317], [2.089, 8.231, 10.958], [0.784, 9.171, 7.685], [3.167, 4.187, 8.807], [1.663, 5.288, 11.806], [0.525, 4.235, 12.169], [6.188, 0.344, 5.788], [8.029, 0.079, 7.633], [1.421, 7.861, 8.371], [10.479, 3.152, 11.093], [2.064, 2.247, 7.559], [4.922, 0.519, 8.14], [5.725, 1.576, 12.167], [10.311, 8.581, 6.548], [8.949, 4.845, 6.299], [3.718, 6.763, 9.006], [9.741, 7.156, 18.003], [8.167, 7.42, 12.936], [8.501, 4.51, 9.15], [4.355, 0.455, 9.634], [1.906, 10.106, 7.002], [2.13, 1.106, 6.426], [8.646, 1.025, 11.623], [5.07, 1.144, 6.64], [5.334, 5.141, 7.658], [4.084, 1.147, 14.831], [5.011, 7.589, 13.988], [5.337, 0.654, 10.883], [7.789, 5.845, 9.683], [7.746, 10.481, 6.028], [3.649, 1.097, 5.842], [9.071, 6.394, 5.794], [5.172, 4.999, 10.274], [5.088, 3.044, 12.095], [9.815, 1.931, 7.527], [0.899, 1.515, 5.427], [5.154, 0.912, 13.536], [9.45, 4.824, 7.856], [9.256, 0.728, 8.466], [8.181, 7.773, 7.954], [7.981, 8.925, 5.588], [3.062, 4.529, 11.744], [7.299, 1.821, 12.029], [8.751, 1.072, 5.31], [1.573, 8.096, 12.548], [6.256, 7.96, 9.569], [1.081, 2.978, 9.922], [1.912, 1.181, 20.098], [7.111, 9.286, 23.26], [2.239, 7.781, 17.908], [8.861, 6.702, 22.162], [5.358, 1.45, 22.159], [3.648, 4.976, 19.478], [5.359, 6.7, 22.163], [5.294, 3.752, 19.794], [7.002, 4.746, 19.563], [5.015, 1.82, 15.976], [9.073, 2.557, 18.093], [3.863, 8.868, 18.07], [1.858, 0.081, 23.63], [8.909, 6.62, 20.073], [0.114, 5.293, 21.682], [1.768, 6.526, 19.645], [0.11, 9.289, 23.261], [1.859, 6.7, 22.166], [0.106, 0.043, 21.677], [1.697, 9.248, 19.169], [3.47, 1.12, 18.097], [3.607, 0.038, 21.675], [0.11, 4.037, 23.263], [7.11, 2.563, 21.871], [1.857, 2.887, 23.687], [5.363, 6.324, 20.034], [5.474, 7.637, 18.434], [9.074, 2.134, 16.163], [1.852, 3.981, 19.713], [8.861, 8.138, 23.688], [8.752, 1.138, 14.054], [5.359, 0.079, 23.632], [7.261, 10.125, 19.567], [0.11, 7.819, 21.871], [0.084, 3.941, 17.923], [3.774, 6.369, 17.898], [8.857, 0.079, 23.636], [3.66, 10.313, 19.556], [8.861, 1.451, 22.161], [3.61, 9.286, 23.26], [0.213, 0.032, 19.619], [1.859, 8.14, 23.69], [0.429, 1.848, 14.561], [1.854, 2.792, 16.223], [7.111, 0.036, 21.676], [3.609, 7.813, 21.874], [5.313, 1.142, 19.986], [8.823, 1.154, 19.896], [7.11, 3.193, 18.084], [5.314, 2.188, 18.151], [0.109, 2.571, 21.868], [1.932, 2.573, 18.162], [8.892, 4.012, 19.754], [7.11, 7.813, 21.872], [8.856, 5.329, 23.633], [8.004, 7.087, 16.758], [6.814, 5.796, 17.852], [0.248, 1.268, 18.08], [5.36, 2.887, 23.685], [3.606, 5.286, 21.68], [0.084, 5.193, 19.495], [2.79, 1.939, 14.258], [7.107, 5.287, 21.677], [3.608, 2.564, 21.872], [5.357, 5.328, 23.635], [3.608, 4.035, 23.263], [8.861, 2.888, 23.689], [1.857, 1.452, 22.157], [6.792, 0.538, 17.922], [5.36, 8.138, 23.686], [7.11, 4.035, 23.261], [1.859, 5.33, 23.642], [8.209, 7.22, 14.307], [5.08, 5.492, 15.573], [4.629, 7.504, 11.589], [3.58, 10.144, 15.285], [6.204, 7.934, 16.568], [9.319, 9.056, 19.651], [7.759, 6.089, 14.954], [1.636, 2.205, 15.04], [9.575, 1.727, 14.917], [7.04, 10.38, 15.345], [8.677, 8.21, 15.148], [3.749, 3.664, 17.91], [2.735, 9.099, 14.972], [1.722, 6.5, 12.861], [8.963, 7.744, 19.153], [4.988, 6.964, 12.867], [7.579, 8.156, 18.644], [5.482, 9.128, 19.845], [2.218, 8.267, 15.935]]}, "structure_after_r2SCAN": {"cell_angstrom": [10.5, 10.5, 29.0], "elements": "Si O Si Si Si O O O O Si O O Si O O O O O Si O O Si O O Si Si O Si O Si O O O O Si O O Si O Si O O O Si Si O Si Si Si O Si O O O Si O O O O O O O O Si O O O O O Si O O O Hf Hf Hf Hf Hf Hf O Hf O Hf O O O O O Hf Hf O O O O Hf O O O Hf O O O O O Hf O O O O Hf Hf Hf Hf O O O O O O O O Hf O Hf O O O Hf O O O O Hf O O O O Hf O Hf O O Hf O B Ba O O O O O B B Ba O O B O B B O O O", "tags": "1111011000111011111000110010011000100100011110010011110001100100001101111212212111112121222112222111121212112122121122111121122111221122222212221111111111111111111", "positions_angstrom": [[9.095, 8.609, 11.895], [8.363, 10.023, 12.049], [4.856, 8.099, 10.256], [2.107, 7.215, 9.644], [8.864, 7.868, 6.469], [10.308, 1.792, 11.655], [1.453, 5.891, 10.263], [5.533, 2.681, 6.807], [7.373, 4.471, 6.167], [2.384, 2.802, 9.022], [2.524, 9.078, 13.445], [9.224, 3.886, 10.409], [4.735, 4.572, 11.755], [10.433, 10.126, 8.698], [4.086, 9.42, 9.836], [8.743, 1.046, 9.957], [8.95, 8.147, 10.352], [3.223, 1.619, 9.795], [7.833, 7.443, 9.456], [9.747, 3.645, 5.518], [7.304, 3.575, 8.611], [9.928, 2.061, 5.898], [5.457, 5.568, 12.788], [0.139, 8.789, 12.304], [4.35, 5.27, 8.927], [6.373, 3.944, 7.317], [2.208, 8.226, 10.888], [0.784, 9.171, 7.685], [3.167, 4.187, 8.807], [1.678, 5.38, 11.829], [0.588, 4.266, 12.156], [6.188, 0.344, 5.788], [8.029, 0.079, 7.633], [1.421, 7.861, 8.371], [10.539, 3.221, 11.038], [2.064, 2.247, 7.559], [4.922, 0.519, 8.14], [5.916, 1.685, 12.034], [10.311, 8.581, 6.548], [8.949, 4.845, 6.299], [3.718, 6.763, 9.006], [10.19, 7.254, 17.707], [8.367, 7.4, 12.711], [8.501, 4.518, 9.158], [4.405, 0.522, 9.642], [1.906, 10.106, 7.002], [2.13, 1.106, 6.426], [8.822, 1.106, 11.797], [5.07, 1.144, 6.64], [5.334, 5.141, 7.658], [4.391, 1.137, 14.619], [4.861, 7.401, 14.137], [5.524, 0.828, 10.727], [7.814, 5.871, 9.697], [7.746, 10.481, 6.028], [3.649, 1.097, 5.842], [9.071, 6.394, 5.794], [5.181, 5.01, 10.264], [5.114, 3.077, 12.082], [9.815, 1.931, 7.527], [0.899, 1.515, 5.427], [5.446, 0.855, 13.349], [9.45, 4.824, 7.856], [9.256, 0.728, 8.466], [8.181, 7.773, 7.954], [7.981, 8.925, 5.588], [3.142, 4.729, 11.895], [7.462, 2.023, 11.948], [8.751, 1.072, 5.31], [1.63, 8.22, 12.447], [6.308, 7.986, 9.666], [1.085, 3.122, 9.835], [2.319, 1.277, 19.752], [7.542, 9.367, 22.93], [2.621, 7.833, 17.644], [9.292, 6.783, 21.831], [5.79, 1.531, 21.828], [4.052, 5.057, 19.17], [5.79, 6.781, 21.832], [5.72, 3.824, 19.476], [7.408, 4.848, 19.244], [5.355, 1.879, 15.702], [9.441, 2.588, 17.772], [4.245, 8.922, 17.749], [2.289, 0.162, 23.299], [9.328, 6.676, 19.748], [0.545, 5.374, 21.351], [2.193, 6.567, 19.374], [0.542, 9.37, 22.93], [2.29, 6.781, 21.835], [0.538, 0.124, 21.346], [2.132, 9.314, 18.921], [3.901, 1.184, 17.802], [4.039, 0.119, 21.344], [0.541, 4.118, 22.932], [7.542, 2.644, 21.54], [2.289, 2.968, 23.356], [5.791, 6.399, 19.706], [5.872, 7.718, 18.082], [9.376, 2.076, 15.799], [2.251, 4.044, 19.365], [9.292, 8.219, 23.357], [9.066, 1.251, 13.623], [5.79, 0.16, 23.301], [7.698, 10.182, 19.265], [0.542, 7.9, 21.54], [0.438, 3.98, 17.596], [4.176, 6.427, 17.589], [9.289, 0.16, 23.305], [4.074, 10.358, 19.236], [9.292, 1.532, 21.83], [4.041, 9.368, 22.929], [0.639, 0.103, 19.297], [2.291, 8.221, 23.359], [0.754, 1.894, 14.235], [2.191, 2.832, 15.915], [7.543, 0.118, 21.345], [4.04, 7.894, 21.543], [5.751, 1.206, 19.667], [9.255, 1.237, 19.573], [7.5, 3.327, 17.696], [5.739, 2.261, 17.893], [0.54, 2.652, 21.537], [2.337, 2.615, 17.86], [9.282, 4.061, 19.427], [7.542, 7.894, 21.541], [9.288, 5.41, 23.302], [8.432, 7.186, 16.489], [7.178, 5.906, 17.527], [0.641, 1.318, 17.737], [5.791, 2.968, 23.354], [4.037, 5.367, 21.349], [0.48, 5.238, 19.175], [3.109, 1.91, 13.989], [7.538, 5.368, 21.346], [4.04, 2.645, 21.541], [5.789, 5.409, 23.304], [4.04, 4.116, 22.932], [9.292, 2.969, 23.358], [2.288, 1.533, 21.826], [7.295, 0.666, 17.633], [5.791, 8.219, 23.355], [7.541, 4.116, 22.93], [2.291, 5.411, 23.311], [8.521, 7.201, 14.06], [5.532, 5.16, 15.46], [4.687, 7.555, 11.714], [3.87, 10.16, 15.093], [6.689, 8.141, 16.292], [9.757, 9.125, 19.362], [8.104, 6.091, 14.748], [1.968, 2.227, 14.743], [9.913, 1.784, 14.559], [7.393, 10.448, 15.109], [9.059, 8.219, 14.836], [4.165, 3.728, 17.598], [2.968, 9.158, 14.773], [1.578, 6.633, 12.835], [9.399, 7.819, 18.854], [5.013, 6.914, 12.961], [8.02, 8.219, 18.367], [5.904, 9.21, 19.488], [2.394, 8.376, 15.74]]}, "run_times": ["melt and quench of 2 cells with the learned potential PET-MAD, 64 runs (163 atoms): 2,264 to 5,945 s each on 4 vCPUs (AMD EPYC, Intel Xeon).", "r²SCAN relaxation, 128 runs (163 atoms): 100 to 1,123 s each on 16 vCPUs (AMD EPYC, Intel Xeon).", "HSE06 single point, 4 runs (163 atoms): 363 to 443 s each on 16 vCPUs (AMD EPYC)."]}